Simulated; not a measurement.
{"formula": "Li2ZrF6", "space_group": "P-31m", "property": "relaxed structure and ground state", "method": {"name": "revPBE+D3", "program": "dft", "in_general": "The crystal is relaxed with density functional theory in a plane-wave PAW code, using revPBE+D3, with spin. That is revPBE, a GGA functional, with the D3(BJ) correction for dispersion forces. DFT starts from a learned potential's guess (PET-MAD or PET-OMat) where that lies near the starting structure, and from the starting structure too where the guess goes far. A few collinear magnetic orders are tried wherever a moment survives, and the relaxation keeps the starting symmetry unless such an order lowers it. All this is at 0 K, for perfectly ordered crystals, without zero-point energy, spin–orbit coupling or a Hubbard U."}, "values": {"volume_Å3_per_atom": 11.42, "density_g_per_cm3": 3.54, "formation_energy_eV_per_atom": -3.369, "band_gap_eV": 6.79, "least_direct_gap_eV": 6.87, "magnetic_order": "none"}, "structure": {"cell": {"a": 5.031, "c": 4.689}, "sites": [["Li", "2c", "1/3", "2/3", 0], ["Zr", "1b", 0, 0, 0.5], ["F", "6k", 0.3276, 0, 0.2452]], "relaxed_in": "revPBE+D3", "starting_structure": "a measured one from the Crystallography Open Database", "before_relaxation": {"space_group": "P-31m", "cell": {"a": 4.973, "c": 4.658}, "sites": [["Li", "2c", "1/3", "2/3", 0], ["Zr", "1b", 0, 0, 0.5], ["F", "6k", 0.3276, 0, 0.245]]}}, "measured": ["Measured at an unlisted temperature: a = 4.973 Å and c = 4.658 Å (Brunton, Acta Crystallographica B 29, 2294, 1973; COD 2106851). The relaxed volume is 3.0% larger. In the measured cell, the relaxed fractional coordinates put every atom within 0.01 Å of its measured place."], "notes_on_the_results": {"notes": ["Relaxed Li₂ZrF₆: space group P-31m, 9 atoms in the primitive cell, 11.42 Å³ per atom, 3.54 g/cm³", "Neighbours: Li has 6 F at 2.05 Å [LiF₆ octahedron]. Zr has 6 F at 2.04 Å [ZrF₆ octahedron]. F has 1 Zr at 2.04 Å and 2 Li at 2.05 Å. The shortest Li–Li distance is 2.90 Å and Li–Zr 3.73 Å.", "Formation energy: −3.369 eV per atom, from bcc Li (space group Im-3m), hcp Zr (space group P6_3/mmc) and F₂ molecules.", "Magnetism: no moments survive from a start with parallel spins.", "Band gap (revPBE+D3): 6.79 eV, indirect, from Γ to M. The least direct gap is 6.87 eV, at a point near k = (0.45, 0, 0). Here k is in the reciprocal axes of the conventional cell."]}, "run_times": {"this_calculation": ["revPBE+D3 single point, 2 runs (9 atoms): 4 s (5×5×5 k-mesh, spin-polarised) and 4 s (8×8×8 k-mesh) on 4 vCPUs (AMD EPYC).", "revPBE+D3 relaxation (9 atoms, 5×5×5 k-mesh, 6 steps): 5 s on 4 vCPUs (AMD EPYC).", "revPBE+D3 single point with band energies, 3 runs (9 atoms, 96 k-points): from 3 s (bands at 11 k-points) to 4 s (bands at 81 k-points) on 4 vCPUs (AMD EPYC), summing to 10 s.", "s-dftd3, D3 dispersion energies at several volumes (9 atoms): 1 s on 4 vCPUs (Intel Xeon).", "Together these used 96 vCPU-seconds."]}}